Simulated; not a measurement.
{"formula": "Sr8InGa2", "space_group": "C2/m", "property": "magnetic ground state among collinear orders", "method": {"name": "r²SCAN", "program": "dft", "known_error": "On metals with no moment on V to Ni or in an f shell in our tests, it told rightly whether a magnet has a net moment or is an antiferromagnet in 4 of 7, gave moments to 7 of 18 that have no magnetic order, and made weak magnets' moments several times too large. Its competing phases and elements may have used any of our builds. Put on one zero, their energies agreed within 0.13 meV per atom in nine of ten, but about one magnetic run in fifty ended in another state."}, "notes": ["The moments are spins alone, and a site's is that within a sphere whose radius is about 0.4 of its atom's shortest bond.", "A label such as Sr1 counts that element's sites, in the structure's order.", "The polarisation is averaged over about 0.1 eV."], "caution": "Some of these results are doubtful; see the notes after them.", "values": {"magnetic_order": "ferromagnetic", "kind_of_order_is_decided_in_this_method": true, "net_moment_μB_per_formula_unit": 0.98, "magnetisation_T": 0.026, "site_moments_μB": {"Sr1": 0.07, "Sr3": 0.03, "Sr4": 0.03, "In": -0.16, "Ga": -0.06}, "spin_polarisation_at_fermi_level_percent": 93, "list_of_orders": [{"order": "parallel spins", "energy_meV_per_magnetic_atom": 0}, {"order": "spins opposed in all of the In–In pairs at 8.02 Å and none at 10.47 Å", "energy_meV_per_magnetic_atom": 21}, {"order": "spins opposed in all of the In–In pairs at 8.02 Å and all at 10.47 Å", "energy_meV_per_magnetic_atom": 27}, {"order": "no moments", "energy_meV_per_magnetic_atom": 72}]}, "structure": {"cell": {"a": 20.138, "b": 5.698, "c": 8.022, "beta": 109.66}, "sites": [["Sr", "4i", 0.0983, 0, 0.4563], ["Sr", "4i", 0.1727, 0, 0.9649], ["Sr", "4i", 0.2999, 0, 0.6863], ["Sr", "4i", 0.4665, 0, 0.2108], ["In", "2a", 0, 0, 0], ["Ga", "4i", 0.3178, 0, 0.3019]], "relaxed_in": "r²SCAN", "starting_structure": "a calculated one from the Alexandria database"}, "ground_state": {"method": "r²SCAN", "program": "dft", "energy_above_hull_meV_per_atom": 14}, "notes_on_the_results": {"notes": ["By their coarse meshes of k-points, the list's energies can be several meV off.", "DFT often gives a metal weak moments that the real one lacks, so this one's may not be real.", "This is the lowest state found from eight collinear starts. The list's distances and energies, per In, are from rougher runs with fewer k-points, on the structure relaxed from parallel spins. With the two compared states relaxed and with the full k-points, the best other state lies 10.3 meV per In higher. Most of the moment lies outside the spheres of the atoms that count as magnetic, so these energies aren't couplings between those atoms' spins.", "It isn't a half-metal: the minority spin has a gap of 0.07 eV, but the Fermi level lies 0.10 eV above it."]}}